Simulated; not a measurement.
{"formula": "NiTa3S6", "space_group": "P6_322", "property": "orbital make-up of the electronic states", "method": {"name": "r²SCAN, with Löwdin's projections of the states", "program": "our DFT code", "known_error": "In our tests on 61 crystals, our DFT code and VASP agreed within 0.05 eV on a centre and 1 point on a share nine times in ten, but another choice of orbitals often changes a share by 10 to 60% of itself, and typically moves a centre by 0.1 eV, or by 0.3 for an early metal's d and 0.7 for a metal's p."}, "notes": ["Our DFT code projects the states on free atoms' orbitals, made orthogonal by Löwdin's method, and our own script averages over energy, so counts and shares are approximate.", "A shell's centre is the mean energy of the middle 80% of its filled states, over all its element's atoms, and its marks are the means around their 10% and 90% points. Its count includes its share of the bonds, so a formally empty shell has one too.", "Energies are from the Fermi level, and states are counted down to −12 eV, or −17 for Ta 5d and S 3p. A shell may have gaps between its marks, so its centre is a mean and needn't be a level. Weight in a distant band can pull a mark far out, and the centre too.", "Densities of states are of both spins, and are converged to about 5%, except beside narrow peaks and in dips. Those at the Fermi level are averaged over about 0.1 eV, so beside a steep edge they take in its tail.", "The rest of the states lies in shells that aren't named, such as most elements' outer s, or in no orbital, as between the atoms. Most metals' empty p shells aren't projected on, so their neighbours' counts and shares take in part of that weight.", "These states are calculated without spin–orbit coupling, which would split Ta 5d.", "The remaining notes are on the crystal's structure and ground state.", "Without a U, r²SCAN can turn an insulating sulfide or selenide with moments into a metal, as r²SCAN did GaV₄S₈ in our tests, though most such metals had no gap in HSE06 either.", "r²SCAN can give a metal moments that are too large, or that the real one lacks, and can choose the wrong order."], "structure": {"cell": {"a": 5.768, "c": 12.02}, "sites": [["Ni", "2c", "1/3", "2/3", 0.25], ["Ta", "2a", 0, 0, 0], ["Ta", "4f", "1/3", "2/3", 0.5028], ["S", "12i", -0.0005, 0.3324, 0.8703]], "relaxed_in": "r²SCAN", "starting_structure": "a calculated one from the Materials Cloud three-dimensional crystals database, as copied in the data set Massive Atomic Diversity"}, "values": {"filled_shells": {"Ni 3d": {"electrons_per_atom": 8.6, "centre_eV": -2.75, "lower_mark_eV": -5.0, "upper_mark_eV": -1.3}, "Ta 5d": {"electrons_per_atom": 4.0, "centre_eV": null, "lower_mark_eV": null, "upper_mark_eV": -0.4}, "S 3p": {"electrons_per_atom": 4.5, "centre_eV": -4.12, "lower_mark_eV": -6.4, "upper_mark_eV": -1.8}}, "states_at_the_fermi_level_per_eV_per_atom": 0.25, "mean_states_per_eV_per_atom_in_ranges_from_the_fermi_level": {"−1.5 to 0 eV": 0.4, "−0.3 to 0 eV": 0.44, "0 to 0.3 eV": 0.2, "0 to 1.5 eV": 0.2}, "shares_at_the_fermi_level_percent": {"Ta 5d": 63, "S 3p": 20, "Ni 3d": 11, "the rest": 6}, "states_at_the_fermi_level_per_eV_per_atom_of_its_element": {"Ni 3d": 0.28, "Ta 5d": 0.53, "S 3p": 0.083}}, "ground_state": {"method": "r²SCAN", "program": "our DFT code", "energy_above_hull_meV_per_atom": 0, "magnetic_order": "antiferromagnetic"}, "notes_on_the_results": {"notes": ["Part of Ta 5d lies far down, among the s bands, which pull its lower mark down to −9.9 eV, and can pull its centre too, which comes out at −3.39 eV, so neither is given as a value.", "Within 1.5 eV of the Fermi level the density of states, per eV and atom and averaged over about 0.1 eV, is highest (0.71) at −0.40 eV. It stays above half of that from −0.72 to −0.12 eV. Within 1.5 eV of the Fermi level it is lowest (0.000) at the upper end of that range."]}, "run_times": {"this_property": ["Our DFT code, r²SCAN single point with density of states (20 atoms, 147 k-points, 1,014-point k-mesh for the density of states, spin-polarised): 1.8 min on 16 vCPUs (AMD EPYC)."]}}